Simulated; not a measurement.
{"fragment": "SiH3Cl", "formula": "SiH3Cl", "covered_by": "CH2CHCH2*, 2 in the cell, or 1.7 a nm²", "face": "NiSi(111)", "about": "Part of a network of reactions for the thermal atomic layer deposition of NiSi on itself. The slab was cut from the crystal at rev-vdW-DF2's lattice (a = 5.156, b = 3.364, c = 5.600 Å), and is 8.2 Å thick, with its lowest 57% of atoms held and Ni and Si outermost. In rev-vdW-DF2 it had the lowest surface energy, by only 1 to 3%, of 39 endings of 9 low-index faces that aren't polar, each in its smallest cell, at chemical potentials midway between those of the film's equilibria with its two neighbouring solids. In rev-vdW-DF2's tests of this slab with Cl, CO and an adatom, a finer k-mesh than the energies' moved an energy of adsorption by up to 0.01 eV (0.8%), a wider cell (where the site was the same) by 0.009 eV (0.7%), and more held layers by 0.03 eV (2.3%), where the percentages are of those energies' mean size.", "method": "Plane-wave PAW DFT in our DFT code. rev-vdW-DF2 made the structures and vibrations, from starts that learned potentials proposed, and r²SCAN+rVV10, optB88-vdW and RPBE are single points on those structures. optB88-vdW is close kin to rev-vdW-DF2, so their agreement shows little. RPBE has no dispersion, so it binds large fragments too weakly, to the slab and to each other. A star marks what is adsorbed. Energies are electronic, with no zero-point energy unless they say so. PET-MAD ran with D3 dispersion. The slab is Ni42Si48, with its lowest 51 atoms held, in a cell of 1.16 nm² by 27.5 Å, with a dipole correction. Its k-mesh is 2×2 shifted for structures and 3×3 shifted for energies, which are extrapolated from a Gaussian smearing of 0.2 eV. Each energy had a search for lower electronic states. rev-vdW-DF2's also tested for a magnet, and the other methods have spin only where it found one. In a bond or a structure the slab's atoms are marked (s) and the layer's (l), and z is from the slab's highest atom under the layer alone. Atoms count as bonded within 1.22 times the sum of their covalent radii plus 0.1 Å, and hollows of different stacking aren't told apart. Wavenumbers are with the slab held still, so by the reduced mass the stretch of a bond to one of its atoms is too low, by up to about half where that atom is much the lighter. The layer is held still too, so the stretch of a heavy atom's bond to one of its light atoms can be several times too low. The layer's copies are spectators, and whatever the equation names is added to them. Every structure has that same count, which stay whole on the slab but are arranged anew, and its energy is taken against the layer alone, as its own search arranged it, which needn't be the lowest way. What is added can squeeze the spectators into the rest of a small cell, which can cost more than on a wide face at this coverage. Only a metal atom that is added, bare or in a complex, may bond to spectators, and not if one of its ligands is their like. Any other bond to one counts as another species, and so as another step. Whether such a layer would form, or last at a process's temperature, isn't tested here.", "the_layer_alone_in_rev-vdW-DF2": {"copies_by_their_bonds": {"C to 1 Si (×3)": 2}}, "known_errors": ["Against 9 binding energies of H, O and small molecules on Ru, Rh and Ir, derived from measurements, the mean absolute error was 0.33 eV (29% of the mean size) in rev-vdW-DF2, 0.49 (43%) in r²SCAN+rVV10, 0.33 (29%) in optB88-vdW and 0.29 (25%) in RPBE. In rev-vdW-DF2, all of them were too strong. RPBE's error is mostly that of NH₃ and two alkanes, which it binds too weakly or not at all. In rev-vdW-DF2, 7 differences between them of over 0.2 eV (0.61 on average) were 25% off, and 100% had the right sign. So rev-vdW-DF2 missed our pass mark (0.2 eV and 25%, with differences under 50% off and 85% right in sign). Trends between faces are barely tested. No measured case had a halogen, a precursor or a large ligand, or was on Mo or a compound.", "That check is of clean faces. Among spectators only two values were checked, water's binding among O on Ru and CO's barrier to burning among O on Rh (with 0.44 of a layer, against the measured 0.5), and the mean absolute error was 0.18 eV (20% of the mean size) in rev-vdW-DF2, 0.33 (37%) in r²SCAN+rVV10, 0.18 (21%) in optB88-vdW and 0.27 (30%) in RPBE. These are too few for a pass.", "A lower arrangement may exist. A fragment that is no step's reactant has seldom had such a start.", "Of 161 random states and tops on covered faces, a search twice as long from another seed found one lower by over 0.1 eV for 29 (18%), by 1.12 eV at most, and only a higher one for 25. It found one for 1 of the 2 that had none.", "In 14 random cases with no spin in the narrower cells, VASP's r²SCAN+rVV10 gave the saddles' heights over their two ends within 0.008 eV of this program's on average (1.0% of their mean size), and 0.04 eV at worst."], "search": "The learned potential PET-MAD relaxed 56 starts, and then 32 changes to the lowest. The starts brought the free molecule down onto the layer or into a hole in it, or took its poses from the clean face, so a lower form may lie behind a barrier. Some were set aside, as it broke up (4 starts). Another learned potential relaxed the lowest again. DFT relaxed 6 of the proposed structures.", "reaction": "SiH3Cl(g) → SiH3Cl*", "its_energy_eV": {"covered": {"rev-vdW-DF2": -0.51, "r²SCAN+rVV10": -0.63, "optB88-vdW": -0.44, "RPBE": 0.23, "range": "0.86 eV, 190% of their mean size (0.19 eV without RPBE)", "signs": "differ, but only by RPBE's"}, "clean": {"rev-vdW-DF2": -0.35, "r²SCAN+rVV10": -0.37, "optB88-vdW": -0.41, "RPBE": 0.18}}, "rise_from_the_clean_face_eV": {"rev-vdW-DF2": -0.16, "r²SCAN+rVV10": -0.26, "optB88-vdW": -0.03, "RPBE": 0.05, "range": "0.31 eV, 248% of their mean size (0.23 eV without RPBE)", "signs": "differ, but only by RPBE's"}, "entrance": "PET-MAD pressed the molecule through the layer onto the slab and lifted it off in several ways, and DFT relaxed only the highest point of the lowest one or two, with the height of its centre held and springs that keep its bonds from stretching far, which can raise it. A point whose layer then moved by over 0.8 Å is passed over, so the easiest way in may be lower. It lay 4.0 Å from the slab, and at -0.20 eV against the free molecule in rev-vdW-DF2. So no clear barrier over the gas was seen, but the potential may hide one further in.", "in_rev-vdW-DF2": {"bonded": "Si to 1 Ni and 1 Si; H to 1 Ni", "bonded_on_the_clean_face": "no bond to the slab", "bonds_to_the_slab_Å": {"Si1–Ni(s)": [2.36], "Si1–Si(s)": [2.74], "H4–Ni(s)": [1.52]}, "own_bonds_Å": {"Si1–H2": 1.5, "Si1–H3": 1.51, "Si1–H4": 1.8, "Si1–Cl5": 2.13}, "bader_charge_e": -0.14, "bader_charges_e": {"Si1": 2.19, "H2": -0.64, "H3": -0.63, "H4": -0.3, "Cl5": -0.76}, "work_function_eV": {"the_layer_alone": 4.2, "with_it": 4.58}, "wavenumbers_cm-1": "46 49 106 150 233 419 440 506 684 745 818 868 1798 2012 2117", "to_the_nearest_spectators_Å": ["Cl5–H(l) 2.86", "Cl5–H(l) 3.28"], "structure_Å": "Si1 0.00 0.00 2.06; H2 0.82 0.87 2.96; H3 -1.41 0.52 2.02; H4 1.51 -0.55 1.23; Cl5 -0.23 -1.80 3.18; Ni(s) 0.78 -0.54 -0.10; Si(s) 0.29 1.75 -0.03; H(l) 2.44 -2.24 2.26; H(l) -2.46 -3.89 2.00"}, "notes": ["SiH3Cl* is bound differently on the clean face (no bond to the slab), so the two faces' values are of unlike states."], "run_times": ["a search for a fragment's layers with the learned potential PET-MAD (154 atoms): 4,420 s on 16 vCPUs (AMD EPYC).", "anneals by molecular dynamics, and relaxations with a learned potential, and not DFT (106 atoms): 54 s on one shared H100.", "relaxations with a learned potential, and not DFT, 2 runs (106 to 111 atoms): 1 s each on one shared H100.", "rev-vdW-DF2 relaxation of a slab in our DFT code, 9 runs (106 to 111 atoms): 68 to 331 s each on 16 vCPUs (AMD EPYC, Intel Xeon).", "rev-vdW-DF2 single point on a slab in our DFT code, with a search for lower electronic states, 4 runs (106 to 111 atoms): 76 to 421 s each on 16 vCPUs (AMD EPYC, Intel Xeon).", "a search for a fragment's poses with the learned potential PET-MAD (95 atoms): 294 s on 16 vCPUs (AMD EPYC).", "a search for a fragment's poses among spectators with the learned potential PET-MAD (111 atoms): 1,330 s on 16 vCPUs (Intel Xeon).", "r²SCAN+rVV10 single point on a slab in our DFT code, with a search for lower electronic states, 3 runs (106 to 111 atoms): 193 to 480 s each on 16 vCPUs (AMD EPYC, Intel Xeon).", "optB88-vdW single point on a slab in our DFT code, with a search for lower electronic states, 3 runs (106 to 111 atoms): 51 to 103 s each on 16 vCPUs (AMD EPYC, Intel Xeon).", "RPBE single point on a slab in our DFT code, with a search for lower electronic states, 3 runs (106 to 111 atoms): 53 to 100 s each on 16 vCPUs (AMD EPYC, Intel Xeon).", "rev-vdW-DF2 force constants of an adsorbate by finite differences in our DFT code (111 atoms): 406 s on 16 vCPUs (AMD EPYC).", "rev-vdW-DF2 relaxation with a molecule's height held in our DFT code, with the learned potential PET-MAD choosing the steps, 2 runs (111 atoms): 87 to 97 s each on 16 vCPUs (AMD EPYC, Intel Xeon)."]}